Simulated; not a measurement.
{"subject": "Diffusion of one Cu adatom on Ru(0001) with a quarter monolayer of I", "series": ["Adatoms on Ru(0001) with a quarter monolayer of I, in which the adatom changes", "Cu adatoms on Ru(0001), with a quarter monolayer of an adsorbate, in which the adsorbate changes"], "substrate": "The cell has Ru₆₄I₄ and one adatom, in 10.79 × 10.79 Å at 60°, and is 23.8 Å high. It was cut from the hcp crystal (a = 2.697 Å in r²SCAN+rVV10, and r²SCAN+rVV10's c/a of 1.577), with close-packed rows along x, and its lowest 32 atoms are held. The added element's arrangement is a chosen model, p(2×2) and begun in the hcp hollows, and wasn't compared with others, such as mixed, clustered or misfitted ones. The clean slab was relaxed in each semilocal method, also from one random shake, which found nothing lower by over 0.02 eV. The lowest site's slab was also relaxed without its adatom. It ended under that clean slab, by 0.15 eV in r²SCAN+rVV10 (with atoms moved by up to 1.5 Å), 0.25 eV in PBEsol (with atoms moved by up to 1.5 Å) and 0.10 eV in RPBE (with atoms moved by up to 1.5 Å). So there adsorption energies count from that reconstructed layer, which this cell's size may select, and whose arrangement the site may or may not share. The clean surface's other values, the changes from it and the names of places are of the first structure. No other reconstruction was tried, whatever the real face does.", "method": {"r²SCAN+rVV10": "Plane-wave PAW in the DFT code, with a cutoff of 450 eV (the middle of a smooth one), 3 × 3 k-points centred on Γ, Gaussian smearing of 0.15 eV extrapolated to zero, and a dipole correction. Sites and saddles were run without spin, unless a test of each found a lower magnetic state. Each site and saddle is converged to 0.03 eV/Å on DFT's own forces, and each saddle's DFT curvature along its path is negative or nearly zero, unless a doubt says otherwise. Forces had an SCF tolerance of 1e-6 eV an atom, which is looser than the default. Each energy had the default, and the program's search for lower electronic states. In a magnetic slab that search keeps the order of the slab's moments.", "PBEsol": "Converged in the same way at its own lattice constant (-0.2%), with a cutoff of 420 eV. Its points began at r²SCAN+rVV10's, and it had no search of its own for other sites or paths.", "RPBE": "Converged in the same way at its own lattice constant (+1.4%), with a cutoff of 420 eV. Its points began at r²SCAN+rVV10's, and it had no search of its own for other sites or paths.", "search": "The learned potential PET-MAD-S v1.6.0, corrected to this case's 174 r²SCAN+rVV10 points, proposed the structures. From 10 unlike places it found 36 sites and traced 72 paths between sites. Exchange with the surface's atoms isn't covered. Every energy here is DFT's, but which sites a saddle joins, and the stability of each point in other directions, rest on that corrected potential.", "left_out": "The energies have no zero-point or thermal part, and no spin–orbit coupling. The cell is neutral, and the surface has no defects but those named."}, "known_errors": ["No measurement on a strained, capped, alloyed or partly covered metal was compared. Against 87 measured barriers on flat faces, mostly of metals, r²SCAN+rVV10's median error is 26% (0.08 eV), more often too high than too low, which misses our mark of 20%. Between cases that share an adatom or a substrate and differ by over 0.1 eV, it has the right order in 169 of 186 pairs, with a mean error of 47% of the mean difference. The measurements have errors too, and those of different laboratories sometimes differ severalfold. On the 67 that all three have, the median errors are 25% in r²SCAN+rVV10, 26% in PBEsol and 19% in RPBE.", "Against 26 measured adsorption energies of metal atoms, nearly all on metals, r²SCAN+rVV10's median error is 26% (0.53 eV; always guessing the measured median gives 15%), and it binds too strongly in 21. That misses our mark of 10%.", "A harder search from other starts, begun on another potential, was made for 24 random cases of this sort. It changed none of 31 barriers by over 0.03 eV, and 2 more had a value in only one of the searches. Rearranged structures are only met by chance, and it met one over 0.1 eV below the usual search's lowest in 1 of those cases. In one its lowest site was 1.6 eV (20%) higher.", "In 15 random cases on flat metals, two more layers with a finer k-mesh and more vacuum changed barriers by a mean of 0.01 eV (2% of their mean size) and at most 0.03 eV, and adsorption energies by a mean of 0.04 eV (1% or less of their mean size) and at most 0.14 eV. In 1 case the larger cell gave no barrier. In one more the two cells' lowest sites were unlike structures, 2.8 eV apart.", "In 11 random cases on flat metals, a wider cell changed barriers by a mean of 0.01 eV (3% of their mean size) and at most 0.07 eV, and adsorption energies by a mean of 0.04 eV (1% of their mean size) and at most 0.11 eV. In one more the two cells' lowest sites were unlike structures, 1.1 eV apart."], "meanings": "An adsorption energy is from the clean slab and the free atom, and is negative where the atom binds. A barrier for hopping is the highest saddle on the lowest route that was found from the adatom's lowest site to a copy of it, less that site's energy. A structure counts as rearranged, and not as a site, if an atom of the slab has left its place, or if the adatom lies over 2 Å below where it would touch the slab from above (by covalent radii). The capping I isn't counted in that height, so a site may lie between the caps or under them. At a site the I may have moved to the next hollow, but not off the slab.", "doubts": ["Some of these results are doubtful; see the notes after them."], "energies_eV": {"barrier for hopping, in the easiest direction": {"r²SCAN+rVV10": 0.273, "PBEsol": 0.309, "RPBE": 0.275}, "adsorption energy": {"r²SCAN+rVV10": -3.411, "PBEsol": -3.366, "RPBE": -2.507}}, "agreement_between_methods": ["The barrier for hopping spans 0.036 eV among these 3 methods, or 13% of their mean size.", "The adsorption energy spans 0.904 eV among these 3 methods, or 29% of their mean size.", "They agree on the sign of each energy that more than one of them gives."], "rates_per_second": {"about": "At 25, 100, 250 and 400 °C, for crossing one copy of that saddle from the site that its barrier counts from, by transition-state theory with no tunnelling or recrossing. The prefactors haven't been checked against measurements, and an error of 0.1 eV in a barrier changes a rate 49-fold at 25 °C and 5.6-fold at 400 °C.", "hopping, in the easiest direction": {"prefactor": "6.2e12, 7.8e12, 1.1e13, 1.4e13 (assumed to be kT/h, so these rates may be tenfold off or more)", "r²SCAN+rVV10": "1.5e8, 1.6e9, 2.6e10, 1.3e11", "PBEsol": "3.7e7, 5.2e8, 1.1e10, 6.8e10", "RPBE": "1.4e8, 1.5e9, 2.4e10, 1.2e11", "fastest_over_slowest": "4.1, 3.1, 2.2, 1.9"}}, "routes_in_r²SCAN+rVV10": {"barrier for hopping, in the easiest direction": "Routes of this height span the whole plane. On the corrected potential one of them has 14 moves, of 1.6, 0.1, 1.3, 0.1, 1.6, 1.5, 0.1, 1.6, 0.1, 1.3, 0.1, 1.6, 1.5 and 0.1 Å, and advances by (0.0, 9.4) Å. A move of under 0.3 Å is the surface's own rearrangement, such as a dimer's flip. At its highest saddle it is mostly the surface's atoms that move."}, "sites_and_saddles_in_r²SCAN+rVV10": {"lowest site": {"nearest_neighbours_A": "2 Ru at 2.50, 1 Ru at 2.52", "height_over_the_clean_slab's_outermost_atom_A": -0.3, "most_displaced_atom_of_the_slab": "I, by 1.56 Å, with its neighbours 1 Ru at 2.71, 1 Ru at 2.76, 1 Ru at 2.78 Å", "adatom's_Bader_charge_e": 0.09, "adatom's_Hirshfeld_moment_muB": 0.0, "atoms_around_the_adatom_A": "Cu 0.00 0.00 0.00; Ru 1.33 -0.78 -1.96; Ru -0.04 1.58 -1.94; Ru -1.39 -0.76 -1.96; I 0.00 3.21 0.31; Ru 2.66 1.54 -1.97; Ru -0.03 -3.09 -1.94; Ru -2.75 1.55 -1.95; Ru -0.05 0.00 -4.00; I -1.45 -3.86 0.28"}, "saddle of the hop": {"energy_over_the_lowest_site_eV": 0.273, "nearest_neighbours_A": "1 Ru at 2.50, 1 Ru at 2.52, 1 Ru at 2.54, 1 I at 2.81", "height_over_the_clean_slab's_outermost_atom_A": -0.29, "most_displaced_atom_of_the_slab": "I, by 1.53 Å, with its neighbours 2 Ru at 2.72, 1 Ru at 2.75 Å", "adatom's_Bader_charge_e": 0.17, "adatom's_Hirshfeld_moment_muB": 0.0, "adatom's_rough_share_of_the_motion_along_the_path": 0.01, "atoms_around_the_adatom_A": "Cu 0.00 0.00 0.00; Ru -0.04 1.53 -1.98; Ru 1.34 -0.82 -1.96; Ru -1.39 -0.83 -1.96; I -0.76 2.67 0.45; I -2.77 -1.61 0.29; Ru 2.66 1.49 -1.96; Ru -2.74 1.53 -1.96; Ru -0.03 -3.16 -1.97; Ru -0.03 -0.06 -4.02; I 1.32 -3.91 0.27"}, "other site 1": {"energy_over_the_lowest_site_eV": 0.198, "nearest_neighbours_A": "1 Ru at 2.51, 1 Ru at 2.53, 1 Ru at 2.55, 1 I at 2.79", "height_over_the_clean_slab's_outermost_atom_A": -0.28, "most_displaced_atom_of_the_slab": "I, by 1.55 Å, with its neighbours 1 Ru at 2.73, 1 Ru at 2.75, 1 Ru at 2.76 Å", "adatom's_Bader_charge_e": 0.18, "adatom's_Hirshfeld_moment_muB": 0.0, "atoms_around_the_adatom_A": "Cu 0.00 0.00 0.00; Ru -1.37 -0.76 -1.95; Ru 1.33 -0.77 -2.00; Ru 0.00 1.61 -1.97; I 1.43 2.37 0.36; I -2.72 -1.52 0.29; Ru 0.00 -3.08 -1.98; Ru 2.70 1.60 -1.95; Ru -2.73 1.60 -1.98; Ru -0.02 0.04 -4.03; I -2.75 3.12 0.27"}}, "clean_surface": {"work_function_eV": {"r²SCAN+rVV10": 4.19, "PBEsol": 4.03, "RPBE": 4.05}, "largest_Hirshfeld_moment_of_an_atom_muB": {"r²SCAN+rVV10": 0.2, "PBEsol": 0.0, "RPBE": 0.0}}, "free_atom": {"moment_muB": {"r²SCAN+rVV10": 1.0, "PBEsol": 1.0, "RPBE": 1.0}}, "notes_on_the_results": {"doubts": ["The search in r²SCAN+rVV10 stopped at its limit of paths or time, with rival routes untraced, so a barrier may be too high, and the direction that is called the easiest is only the easiest that was found.", "The clean slab is magnetic in r²SCAN+rVV10 (up to 0.20 μB on an atom), but not in PBEsol and RPBE. That magnetism may be an error of the functional, which its values then carry."]}, "run_times": ["r²SCAN+rVV10 relaxation of a bulk metal in the DFT code (2 atoms): 12 s on 8 vCPUs (AMD EPYC).", "r²SCAN+rVV10 relaxation of a clean slab (68 atoms): 891 s on 16 vCPUs (AMD EPYC).", "search for sites and paths on the learned potential PET-MAD-S v1.6.0 (69 atoms): 6,096 s on 8 vCPUs (Intel Xeon).", "r²SCAN+rVV10 single points that steer the search in the DFT code, 30 runs (69 atoms): 54 to 517 s each on 16 vCPUs (AMD EPYC, AMD EPYC 9755, Intel Xeon, Intel Xeon 6975P-C).", "search for sites and paths on the learned potential PET-MAD-S v1.6.0, corrected to the DFT points so far, 9 runs (69 atoms): 6,104 to 17,064 s each on 16 vCPUs (AMD EPYC, Intel Xeon).", "r²SCAN+rVV10 points that settle a minimum, and its search for lower states, in the DFT code (69 atoms): 1,515 s on 16 vCPUs (Intel Xeon 6975P-C).", "r²SCAN+rVV10 points that settle a saddle, and its search for lower states, in the DFT code, 7 runs (69 atoms): 952 to 2,862 s each on 16 vCPUs (AMD EPYC, Intel Xeon).", "r²SCAN+rVV10 single points that steer the search in the DFT code, 6 runs (69 atoms): 10 to 24 s each on one H100.", "r²SCAN+rVV10 points that settle a minimum, and its search for lower states, in the DFT code (69 atoms): 65 s on one H100.", "r²SCAN+rVV10 points that settle a saddle, and its search for lower states, in the DFT code, 3 runs (69 atoms): 73 to 117 s each on one H100.", "r²SCAN+rVV10 single point of a clean slab, with the search for lower states, in the DFT code (68 atoms): 1,241 s on 16 vCPUs (AMD EPYC).", "r²SCAN+rVV10 states of a free atom in the DFT code (1 atoms): 31 s on 8 vCPUs (AMD EPYC).", "PBEsol relaxation of a bulk metal in the DFT code (2 atoms): 8 s on 8 vCPUs (AMD EPYC).", "PBEsol relaxation of a clean slab, 2 runs (68 atoms): 42 to 332 s each on 16 vCPUs (AMD EPYC).", "PBEsol single point of a clean slab, with the search for lower states, in the DFT code (68 atoms): 314 s on 16 vCPUs (AMD EPYC).", "PBEsol states of a free atom in the DFT code (1 atoms): 11 s on 8 vCPUs (AMD EPYC).", "PBEsol points that settle a minimum, and its search for lower states, in the DFT code, 2 runs (69 atoms): 28 to 36 s each on one H100.", "PBEsol points that settle a saddle, and its search for lower states, in the DFT code, 3 runs (69 atoms): 32 to 37 s each on one H100.", "RPBE relaxation of a bulk metal in the DFT code (2 atoms): 8 s on 8 vCPUs (AMD EPYC).", "RPBE relaxation of a clean slab, 2 runs (68 atoms): 33 to 477 s each on 16 vCPUs (AMD EPYC).", "RPBE single point of a clean slab, with the search for lower states, in the DFT code (68 atoms): 400 s on 16 vCPUs (AMD EPYC).", "RPBE states of a free atom in the DFT code (1 atoms): 11 s on 8 vCPUs (AMD EPYC).", "RPBE points that settle a minimum, and its search for lower states, in the DFT code, 2 runs (69 atoms): 37 to 38 s each on one H100.", "RPBE points that settle a saddle, and its search for lower states, in the DFT code, 3 runs (69 atoms): 35 to 42 s each on one H100.", "r²SCAN+rVV10 relaxation of a clean slab (68 atoms): 12 s on one H100.", "r²SCAN+rVV10 single point of a clean slab, with the search for lower states, in the DFT code (68 atoms): 54 s on one H100.", "PBEsol relaxation of a clean slab (68 atoms): 11 s on one H100.", "PBEsol single point of a clean slab, with the search for lower states, in the DFT code (68 atoms): 19 s on one H100.", "RPBE relaxation of a clean slab (68 atoms): 10 s on one H100.", "RPBE single point of a clean slab, with the search for lower states, in the DFT code (68 atoms): 19 s on one H100."]}